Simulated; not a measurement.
{"formula": "Rb4SiTe4", "space_group": "P4_2/nmc", "property": "band gap", "method": {"name": "HSE06, without phonons or spin–orbit coupling, but for the values that name the coupling", "program": "dft", "known_error": "In our tests on 150 semiconductors to which it gave 1 to 4 eV, HSE06 missed the measured gap by 0.3 eV on average, and was up to about 1 eV too narrow in ionic ones."}, "notes": ["HSE06's band edges were sought on its k-mesh, at points where the ground state's bands lie at or near their edges, and where its own levels pointed to a narrower gap. So a place that symmetry doesn't fix is usually taken from those bands, and is only rough.", "The change that spin–orbit coupling makes to the gap is from HSE06 made self-consistent with it.", "In our tests on 16 gaps under 4 eV, HSE06 with the coupling was 0.2 eV narrower than measured on average, and it can be 1 eV narrower in an ionic crystal.", "Coordinates of k are in the reciprocal axes of the conventional cell."], "caution": "The crystal's structure or ground state is in some doubt; see the notes after the results.", "values": {"band_gap_eV": 2.49, "gap_type": "indirect", "valence_top_at": "Γ", "conduction_bottom_at": "near k = (0, 0, 0.33)", "least_direct_gap_eV": 2.53, "least_direct_gap_at": "near k = (0, 0, 0.25)", "band_gap_with_spin_orbit_eV": 2.36, "least_direct_gap_with_spin_orbit_eV": 2.41}, "structure": {"origin_choice": 2, "cell": {"a": 10.085, "c": 7.509}, "sites": [["Rb", "8g", 0.25, 0.0218, 0.5808], ["Si", "2a", 0.75, 0.25, 0.75], ["Te", "8g", 0.25, 0.5394, 0.0667]], "relaxed_in": "r²SCAN+rVV10", "starting_structure": "a calculated one from the Alexandria database"}, "ground_state": {"method": "r²SCAN+rVV10", "program": "dft", "energy_above_hull_meV_per_atom": 19, "band_gap_eV": 1.97, "band_gap_with_spin_orbit_eV": 1.86, "magnetic_order": "none"}, "notes_on_the_results": {"notes": ["At their nearest, the two edges' k-points lie 0.28 Å⁻¹ apart.", "The remaining notes are on the crystal's structure and ground state.", "The crystal lies 19 meV per atom above another structure of this formula, one built by analogy with a form of Cs₄SiTe₄, in space group P-43n."]}, "run_times": {"this_property": ["HSE06 single point with band energies, 2 runs (18 atoms): 22 s (8 k-points, bands at 2 k-points) and 38 s (3×3×3 k-mesh, bands at 7 k-points) on 32 vCPUs (AMD EPYC).", "HSE06+SOC single point with band energies (18 atoms, 8 k-points, bands at 2 k-points): 2.7 min on 32 vCPUs (Intel Xeon).", "Together these used 2.0 vCPU-hours."]}}